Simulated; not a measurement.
{"material": "amorphous Sn₇₈Zn₁₇Hf₅ oxide", "family": "amorphous oxide semiconductors", "design": {"base": "Sn", "second": "Hf", "second_percent": 5, "third": "Zn", "third_percent": 17, "fourth": null, "fourth_percent": 0}, "nominal_atomic_percent": {"Hf": 1.77, "O": 64.66, "Sn": 27.56, "Zn": 6.01}, "method": "One cell of this glass, which learned potentials quenched from the melt and DFT then relaxed. One cell's values scatter about the glass's. Springs kept the hot anions from pairing. So fast a quench leaves more disorder than a real glass has, and the composition may really crystallise or unmix. VASP then calculated the cells in r²SCAN+rVV10 at one k-point, without spin. A cell counts as relaxed if no force is over 0.15 eV/Å. A learned potential proposes how the ions follow a strain or a field, and directions in which it slides are pinned. That can leave one cell's modulus a fifth too high. The moduli are Voigt's averages, an upper bound. Neighbours are counted within 1.32 times the cation's usual distance to its three nearest anions, and their means are over the cations. The mean bond length averages each kind of bond's median. The formation energy is from the elements' crystals and molecules, whose runs had their own cutoff and k-meshes, with no correction. The electrons' responses are plain r²SCAN's. The spectrum is of independent electrons on a finer mesh, with the empty bands raised by HSE06's shift. Tauc's line is fitted where α is 30,000 to 200,000 per cm, and no gap is given where it ends well below the cells' lowest transitions. The index is at 633 nm, from ε∞ in a finite field, with that spectrum's dispersion.", "check_against_measurements": {"summary": "Against measurements on dense films and bulk glasses of oxides and oxynitrides, this method's mean error, and its root-mean-square error in a change, were: density 1% low and 5% (45 cases); Young's modulus 18% low and 21% (29 cases); index 1% high and 3% (34 cases); dielectric constant κ 3% low and 37% (76 cases); Tauc gap 13% low and 23% (31 cases, and 1 with no value). Over amorphous materials of all sorts, they were 1% high and 2% for 50 bond lengths, and 1% high and 13% for 53 coordination numbers. No formation energy or thermal conductivity was compared.", "properties": {"density": {"bar": "met", "least_change_taken_as_resolved": "12%"}, "Young's modulus": {"bar": "missed, with an error in a change of 21% (23% among films), against a bar of 11% and 64% for predicting no change", "least_change_taken_as_resolved": "26%"}, "refractive index": {"bar": "missed, with an error in a change of 4.1% among films, against a bar of 3.5% and 19% for predicting no change", "least_change_taken_as_resolved": "7%"}, "dielectric constant κ": {"bar": "missed, with an error in a change of 37% (45% among films), against a bar of 15% and 90% for predicting no change", "least_change_taken_as_resolved": "57%"}, "mean bond length": {"bar": "missed, with an error in a change of 2.7% among films, against a bar of 2% and 22% for predicting no change", "least_change_taken_as_resolved": "4%"}, "mean coordination number": {"bar": "missed, with an error in a change of 13% (15% among films), against a bar of 10% and 69% for predicting no change", "least_change_taken_as_resolved": "17%"}}}, "atoms_in_the_cell": {"Hf": 2, "O": 64, "Sn": 27, "Zn": 6}, "density_g_per_cm3": 6.845, "youngs_modulus_gpa": 117.02, "mean_coordination": 5.886, "mean_bond_length_angstrom": 2.078, "formation_energy_ev_per_atom": -1.831, "bulk_modulus_gpa": 125.217, "shear_modulus_gpa": 43.526, "failures": [], "structure_from_the_learned_potential": {"cubic_cell_side_angstrom": 10.667, "positions_angstrom": {"Hf": [[6.714, 5.167, 6.769], [2.708, 1.552, 7.492]], "O": [[5.462, 6.326, 10.147], [2.277, 7.93, 3.865], [4.335, 2.625, 8.613], [0.568, 5.808, 5.424], [5.986, 0.345, 2.169], [2.832, 7.538, 9.76], [10.253, 7.623, 7.721], [0.296, 0.728, 3.129], [5.755, 3.654, 5.808], [1.559, 6.295, 1.445], [3.376, 10.509, 3.48], [1.407, 2.271, 8.797], [3.682, 1.229, 5.723], [8.78, 9.241, 10.37], [4.391, 3.552, 2.761], [9.501, 7.891, 4.474], [8.13, 4.769, 5.414], [2.786, 3.813, 6.18], [6.811, 1.876, 10.601], [4.382, 9.175, 5.849], [3.452, 0.235, 9.032], [9.855, 5.812, 2.622], [9.934, 10.417, 7.852], [7.623, 8.767, 8.031], [7.209, 6.141, 3.129], [10.125, 3.269, 3.659], [0.99, 3.787, 1.114], [5.831, 9.995, 10.34], [1.912, 10.356, 7.136], [4.675, 8.479, 8.467], [9.018, 3.606, 1.109], [8.132, 9.39, 2.87], [7.35, 3.051, 3.129], [4.759, 5.47, 7.74], [0.755, 1.143, 0.47], [7.101, 9.722, 5.515], [8.223, 6.112, 0.14], [10.565, 7.053, 10.295], [5.618, 1.648, 4.201], [9.027, 0.654, 1.122], [0.569, 9.762, 4.972], [2.291, 7.682, 6.861], [1.072, 9.539, 9.783], [4.194, 1.613, 0.613], [3.219, 4.343, 10.525], [6.383, 8.113, 1.093], [2.251, 2.482, 3.86], [4.405, 6.232, 2.088], [6.11, 4.153, 0.673], [6.799, 3.975, 8.62], [9.997, 4.439, 9.46], [1.052, 1.777, 6.055], [1.972, 4.996, 3.594], [8.351, 5.957, 7.897], [3.369, 8.96, 1.104], [6.601, 7.075, 5.919], [4.189, 5.893, 5.168], [10.34, 3.798, 6.633], [9.057, 1.726, 9.022], [5.611, 8.544, 3.619], [6.138, 0.36, 7.691], [8.531, 1.563, 6.108], [1.55, 5.349, 8.116], [0.303, 8.411, 2.138]], "Sn": [[0.762, 6.719, 3.555], [2.993, 5.826, 6.791], [2.879, 4.711, 1.819], [0.979, 3.694, 5.028], [7.495, 7.926, 4.241], [10.047, 9.625, 3.374], [4.944, 4.432, 9.483], [2.678, 8.985, 8.321], [5.915, 8.69, 6.985], [1.864, 0.598, 4.587], [4.134, 3.051, 4.76], [6.459, 6.102, 1.24], [1.489, 8.105, 0.507], [7.371, 9.989, 1.059], [10.099, 0.133, 9.957], [8.054, 0.032, 7.231], [10.406, 2.205, 1.86], [5.321, 1.032, 9.436], [5.88, 2.41, 1.853], [5.124, 10.44, 4.51], [4.738, 8.182, 10.484], [10.22, 5.368, 0.661], [8.2, 3.329, 9.906], [10.337, 5.639, 7.336], [8.544, 4.571, 3.515], [8.82, 7.517, 9.226], [4.079, 7.277, 3.808]], "Zn": [[3.992, 10.655, 1.663], [10.161, 2.017, 7.309], [1.428, 4.037, 9.514], [2.446, 1.555, 10.407], [0.338, 9.037, 6.701], [7.19, 2.45, 5.12]]}}, "structure_relaxed_by_dft": {"cubic_cell_side_angstrom": 10.65, "positions_angstrom": {"Hf": [[6.693, 5.17, 6.755], [2.712, 1.589, 7.464]], "O": [[5.473, 6.323, 10.106], [2.257, 7.924, 3.865], [4.323, 2.628, 8.581], [0.648, 5.812, 5.472], [5.973, 0.336, 2.169], [2.838, 7.526, 9.74], [10.211, 7.597, 7.707], [0.291, 0.735, 3.135], [5.775, 3.65, 5.773], [1.558, 6.283, 1.444], [3.362, 10.466, 3.476], [1.367, 2.247, 8.776], [3.694, 1.232, 5.71], [8.771, 9.229, 10.365], [4.383, 3.564, 2.75], [9.507, 7.836, 4.447], [8.148, 4.841, 5.413], [2.788, 3.79, 6.187], [6.802, 1.866, 10.586], [4.378, 9.191, 5.858], [3.449, 0.252, 9.013], [9.835, 5.794, 2.619], [9.941, 10.382, 7.85], [7.607, 8.764, 8.047], [7.183, 6.135, 3.127], [10.103, 3.265, 3.655], [0.983, 3.778, 1.108], [5.819, 9.978, 10.319], [1.931, 10.366, 7.102], [4.676, 8.463, 8.45], [9.0, 3.596, 1.103], [8.115, 9.365, 2.875], [7.337, 3.04, 3.121], [4.73, 5.476, 7.699], [0.751, 1.14, 0.477], [7.124, 9.703, 5.504], [8.209, 6.1, 0.151], [10.546, 7.041, 10.281], [5.607, 1.646, 4.177], [9.005, 0.66, 1.135], [0.541, 9.745, 4.973], [2.27, 7.705, 6.858], [1.08, 9.526, 9.777], [4.184, 1.616, 0.617], [3.214, 4.336, 10.497], [6.374, 8.1, 1.096], [2.255, 2.465, 3.843], [4.393, 6.22, 2.054], [6.102, 4.141, 0.665], [6.774, 3.957, 8.59], [9.964, 4.429, 9.435], [1.052, 1.782, 6.04], [1.945, 4.987, 3.587], [8.304, 5.949, 7.904], [3.37, 8.917, 1.129], [6.578, 7.074, 5.917], [4.16, 5.882, 5.137], [10.303, 3.782, 6.609], [9.023, 1.704, 9.011], [5.6, 8.529, 3.621], [6.153, 0.375, 7.675], [8.546, 1.543, 6.08], [1.536, 5.337, 8.119], [0.305, 8.411, 2.129]], "Sn": [[0.731, 6.718, 3.579], [2.942, 5.834, 6.757], [2.857, 4.697, 1.811], [0.979, 3.677, 5.018], [7.491, 7.901, 4.242], [10.026, 9.617, 3.363], [4.926, 4.445, 9.446], [2.691, 9.001, 8.31], [5.916, 8.697, 6.977], [1.864, 0.579, 4.597], [4.133, 3.058, 4.746], [6.448, 6.087, 1.233], [1.493, 8.084, 0.503], [7.357, 9.971, 1.061], [10.092, 0.13, 9.94], [8.068, 0.027, 7.221], [10.379, 2.201, 1.863], [5.323, 1.037, 9.414], [5.86, 2.405, 1.85], [5.115, 10.422, 4.492], [4.736, 8.168, 10.466], [10.199, 5.359, 0.661], [8.176, 3.322, 9.886], [10.298, 5.61, 7.343], [8.518, 4.563, 3.518], [8.799, 7.503, 9.22], [4.06, 7.266, 3.768]], "Zn": [[3.98, 10.628, 1.658], [10.173, 2.012, 7.327], [1.426, 4.014, 9.511], [2.439, 1.525, 10.381], [0.385, 8.976, 6.693], [7.186, 2.406, 5.112]]}}, "run_times": ["melt and quench on the learned potential PET-MAD-S 1.6 (with VASP's single points, to correct its pressure), 6 runs (99 to 102 atoms): 2,992 to 5,235 s each on 16 vCPUs (AMD EPYC, Intel Xeon).", "r²SCAN+rVV10 relaxation in VASP, 6 runs (99 to 102 atoms): 804 to 3,449 s each on 16 vCPUs (AMD EPYC, Intel Xeon).", "r²SCAN response to a field in VASP, 4 runs (99 to 102 atoms): 1,311 to 2,623 s each on 16 vCPUs (AMD EPYC, Intel Xeon).", "r²SCAN+rVV10 force constants in VASP, 4 runs (99 to 102 atoms): 1,676 to 2,524 s each on 16 vCPUs (AMD EPYC).", "r²SCAN+rVV10 elastic constants in VASP, 6 runs (99 to 102 atoms): 2,496 to 3,118 s each on 16 vCPUs (AMD EPYC, Intel Xeon).", "HSE06 levels in VASP, 4 runs (99 to 102 atoms): 222 to 378 s each on 16 vCPUs (AMD EPYC, Intel Xeon).", "r²SCAN optical spectrum in VASP, 4 runs (99 to 102 atoms): 1,329 to 2,035 s each on 16 vCPUs (AMD EPYC, Intel Xeon)."]}